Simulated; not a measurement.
{"series": "Guests on sites of Cu at the coherent twin boundary on (1 1 1) in fcc Cu", "what_changes": "the guest", "about": "These values are gathered from the members' own records, and the series may have further members that aren't given here. A pair of members is compared in the methods that have both. The methods disagree on it if two put it in opposite orders, each by more than any stated margin, and it's otherwise too close to tell if one is within that margin. Signs are counted likewise. A percentage is null where the mean size is within the margin. Agreement between methods doesn't show that they're right.", "quantities": [{"quantity": "the segregation energy on the site nearest the fault's middle, in eV", "methods_and_checks": [{"for": ["a vacancy of Cu"], "about": "Each energy is against a site far from the fault, and is negative where the fault binds the guest. r²SCAN relaxed a member in the DFT code, with plane waves and PAW, and any other functional is a single point on that structure, scaled to its own volume but for HSE06 and TASK. These segregation energies haven't been checked against measurements."}, {"for": ["Li on a site of Cu", "Be on a site of Cu", "Mg on a site of Cu", "Al on a site of Cu", "Si on a site of Cu", "P on a site of Cu", "S on a site of Cu", "Cl on a site of Cu", "Ca on a site of Cu", "Sc on a site of Cu", "Ti on a site of Cu", "V on a site of Cu", "Cr on a site of Cu", "Mn on a site of Cu", "Fe on a site of Cu", "Co on a site of Cu", "Ni on a site of Cu", "Zn on a site of Cu", "Ga on a site of Cu", "Ge on a site of Cu", "As on a site of Cu", "Se on a site of Cu", "Y on a site of Cu", "Zr on a site of Cu", "Nb on a site of Cu", "Mo on a site of Cu", "Ru on a site of Cu", "Rh on a site of Cu", "Pd on a site of Cu", "Ag on a site of Cu", "Cd on a site of Cu", "In on a site of Cu", "Sb on a site of Cu", "Te on a site of Cu", "La on a site of Cu", "Hf on a site of Cu", "Ta on a site of Cu", "W on a site of Cu", "Re on a site of Cu", "Os on a site of Cu", "Ir on a site of Cu", "Pt on a site of Cu", "Au on a site of Cu", "Pb on a site of Cu", "Bi on a site of Cu"], "about": "Each energy is against a site far from the fault, and is negative where the fault binds the guest. r²SCAN relaxed a member in the DFT code, with plane waves and PAW, and any other functional is a single point on that structure, scaled to its own volume but for HSE06 and TASK. No segregation energy has been checked directly. The changes that they imply in an intrinsic fault's energy missed their check against four measured alloys of Cu and Ag, with 5 to 10% of solute: all fell, as measured, but the median error was 75% (8 mJ/m²), and the three of Cu fell too far."}], "members": [{"member": "a vacancy of Cu", "r2SCAN": 0.003, "PBEsol": 0.006, "RPBE": 0.001}, {"member": "Li on a site of Cu", "r2SCAN": -0.014, "PBEsol": -0.013, "RPBE": -0.012}, {"member": "Be on a site of Cu", "r2SCAN": -0.031, "PBEsol": -0.03, "RPBE": -0.025}, {"member": "Mg on a site of Cu", "r2SCAN": -0.029, "PBEsol": -0.029, "RPBE": -0.025}, {"member": "Al on a site of Cu", "r2SCAN": -0.043, "PBEsol": -0.043, "RPBE": -0.035}, {"member": "Si on a site of Cu", "r2SCAN": -0.07, "PBEsol": -0.068, "RPBE": -0.056}, {"member": "P on a site of Cu", "r2SCAN": -0.083, "PBEsol": -0.081, "RPBE": -0.066}, {"member": "S on a site of Cu", "r2SCAN": -0.073, "PBEsol": -0.072, "RPBE": -0.063}, {"member": "Cl on a site of Cu", "r2SCAN": -0.051, "PBEsol": -0.051, "RPBE": -0.048}, {"member": "Ca on a site of Cu", "r2SCAN": -0.039, "PBEsol": -0.036, "RPBE": -0.037}, {"member": "Sc on a site of Cu", "r2SCAN": -0.013, "PBEsol": -0.01, "RPBE": -0.013}, {"member": "Ti on a site of Cu", "r2SCAN": 0.031, "PBEsol": 0.028, "RPBE": 0.024}, {"member": "V on a site of Cu", "r2SCAN": 0.03, "PBEsol": 0.038, "RPBE": 0.025}, {"member": "Cr on a site of Cu", "r2SCAN": -0.001, "PBEsol": 0.01, "RPBE": 0.003}, {"member": "Mn on a site of Cu", "r2SCAN": -0.001, "PBEsol": 0.013, "RPBE": 0.006}, {"member": "Fe on a site of Cu", "note": "In r²SCAN the DFT code warned of lowered_symmetry.", "r2SCAN": 0.036, "PBEsol": 0.049, "RPBE": 0.051}, {"member": "Co on a site of Cu", "note": "In r²SCAN the DFT code warned of lowered_symmetry.", "r2SCAN": 0.111, "PBEsol": 0.032, "RPBE": 0.049}, {"member": "Ni on a site of Cu", "r2SCAN": 0.021, "PBEsol": 0.021, "RPBE": 0.019}, {"member": "Zn on a site of Cu", "r2SCAN": -0.023, "PBEsol": -0.023, "RPBE": -0.019}, {"member": "Ga on a site of Cu", "r2SCAN": -0.044, "PBEsol": -0.044, "RPBE": -0.035}, {"member": "Ge on a site of Cu", "r2SCAN": -0.066, "PBEsol": -0.065, "RPBE": -0.051}, {"member": "As on a site of Cu", "r2SCAN": -0.077, "PBEsol": -0.076, "RPBE": -0.061}, {"member": "Se on a site of Cu", "r2SCAN": -0.076, "PBEsol": -0.077, "RPBE": -0.064}, {"member": "Y on a site of Cu", "r2SCAN": -0.035, "PBEsol": -0.031, "RPBE": -0.033}, {"member": "Zr on a site of Cu", "r2SCAN": 0.006, "PBEsol": 0.005, "RPBE": 0.005}, {"member": "Nb on a site of Cu", "r2SCAN": 0.055, "PBEsol": 0.046, "RPBE": 0.047}, {"member": "Mo on a site of Cu", "r2SCAN": 0.076, "PBEsol": 0.064, "RPBE": 0.065}, {"member": "Ru on a site of Cu", "r2SCAN": 0.028, "PBEsol": 0.028, "RPBE": 0.03}, {"member": "Rh on a site of Cu", "r2SCAN": 0.012, "PBEsol": 0.013, "RPBE": 0.016}, {"member": "Pd on a site of Cu", "r2SCAN": 0.001, "PBEsol": 0.002, "RPBE": 0.004}, {"member": "Ag on a site of Cu", "r2SCAN": -0.012, "PBEsol": -0.011, "RPBE": -0.009}, {"member": "Cd on a site of Cu", "r2SCAN": -0.028, "PBEsol": -0.029, "RPBE": -0.024}, {"member": "In on a site of Cu", "r2SCAN": -0.045, "PBEsol": -0.046, "RPBE": -0.037}, {"member": "Sb on a site of Cu", "r2SCAN": -0.078, "PBEsol": -0.079, "RPBE": -0.062}, {"member": "Te on a site of Cu", "r2SCAN": -0.081, "PBEsol": -0.081, "RPBE": -0.066}, {"member": "La on a site of Cu", "r2SCAN": -0.048, "PBEsol": -0.05, "RPBE": -0.048}, {"member": "Hf on a site of Cu", "r2SCAN": 0.005, "PBEsol": 0.005, "RPBE": 0.003}, {"member": "Ta on a site of Cu", "r2SCAN": 0.052, "PBEsol": 0.044, "RPBE": 0.044}, {"member": "W on a site of Cu", "r2SCAN": 0.083, "PBEsol": 0.07, "RPBE": 0.071}, {"member": "Re on a site of Cu", "r2SCAN": 0.07, "PBEsol": 0.061, "RPBE": 0.063}, {"member": "Os on a site of Cu", "r2SCAN": 0.034, "PBEsol": 0.032, "RPBE": 0.037}, {"member": "Ir on a site of Cu", "r2SCAN": 0.011, "PBEsol": 0.01, "RPBE": 0.016}, {"member": "Pt on a site of Cu", "r2SCAN": 0.0, "PBEsol": 0.0, "RPBE": 0.005}, {"member": "Au on a site of Cu", "r2SCAN": -0.011, "PBEsol": -0.011, "RPBE": -0.007}, {"member": "Pb on a site of Cu", "r2SCAN": -0.059, "PBEsol": -0.062, "RPBE": -0.047}, {"member": "Bi on a site of Cu", "r2SCAN": -0.073, "PBEsol": -0.075, "RPBE": -0.058}], "agreement": {"margin": 0.01, "all methods": {"on_each_member's_sign": {"agree": 35, "disagree": 0, "too_close_to_tell": 11}, "on_each_pair's_order": {"agree": 865, "disagree": 6, "too_close_to_tell": 164}}, "PBEsol against r2SCAN": {"on_each_member's_sign": {"agree": 37, "disagree": 0, "too_close_to_tell": 9}, "on_each_pair's_order": {"agree": 891, "disagree": 6, "too_close_to_tell": 138}, "mean_difference": -0.00167, "mean_absolute_difference_as_percent_of_the_mean_size": 11.7, "mean_absolute_difference_in_changes_between_members_as_percent_of_their_mean_size": 15.0}, "RPBE against r2SCAN": {"on_each_member's_sign": {"agree": 37, "disagree": 0, "too_close_to_tell": 9}, "on_each_pair's_order": {"agree": 879, "disagree": 3, "too_close_to_tell": 153}, "mean_difference": 0.00265, "mean_absolute_difference_as_percent_of_the_mean_size": 20.1, "mean_absolute_difference_in_changes_between_members_as_percent_of_their_mean_size": 20.0}}}, {"quantity": "the segregation energy on the next site, 2.1 Å from the fault's middle, in eV", "methods_and_checks": [{"for": ["a vacancy of Cu"], "about": "Each energy is against a site far from the fault, and is negative where the fault binds the guest. r²SCAN relaxed a member in the DFT code, with plane waves and PAW, and any other functional is a single point on that structure, scaled to its own volume but for HSE06 and TASK. These segregation energies haven't been checked against measurements."}, {"for": ["Li on a site of Cu", "Be on a site of Cu", "Mg on a site of Cu", "Al on a site of Cu", "Si on a site of Cu", "P on a site of Cu", "S on a site of Cu", "Cl on a site of Cu", "Ca on a site of Cu", "Sc on a site of Cu", "Ti on a site of Cu", "V on a site of Cu", "Cr on a site of Cu", "Mn on a site of Cu", "Fe on a site of Cu", "Co on a site of Cu", "Ni on a site of Cu", "Zn on a site of Cu", "Ga on a site of Cu", "Ge on a site of Cu", "As on a site of Cu", "Se on a site of Cu", "Y on a site of Cu", "Zr on a site of Cu", "Nb on a site of Cu", "Mo on a site of Cu", "Ru on a site of Cu", "Rh on a site of Cu", "Pd on a site of Cu", "Ag on a site of Cu", "Cd on a site of Cu", "In on a site of Cu", "Sb on a site of Cu", "Te on a site of Cu", "La on a site of Cu", "Hf on a site of Cu", "Ta on a site of Cu", "W on a site of Cu", "Re on a site of Cu", "Os on a site of Cu", "Ir on a site of Cu", "Pt on a site of Cu", "Au on a site of Cu", "Pb on a site of Cu", "Bi on a site of Cu"], "about": "Each energy is against a site far from the fault, and is negative where the fault binds the guest. r²SCAN relaxed a member in the DFT code, with plane waves and PAW, and any other functional is a single point on that structure, scaled to its own volume but for HSE06 and TASK. No segregation energy has been checked directly. The changes that they imply in an intrinsic fault's energy missed their check against four measured alloys of Cu and Ag, with 5 to 10% of solute: all fell, as measured, but the median error was 75% (8 mJ/m²), and the three of Cu fell too far."}], "members": [{"member": "a vacancy of Cu", "r2SCAN": 0.004, "PBEsol": 0.007, "RPBE": 0.002}, {"member": "Li on a site of Cu", "r2SCAN": -0.001, "PBEsol": 0.0, "RPBE": -0.001}, {"member": "Be on a site of Cu", "r2SCAN": -0.006, "PBEsol": -0.007, "RPBE": -0.003}, {"member": "Mg on a site of Cu", "r2SCAN": -0.012, "PBEsol": -0.013, "RPBE": -0.01}, {"member": "Al on a site of Cu", "r2SCAN": -0.023, "PBEsol": -0.025, "RPBE": -0.016}, {"member": "Si on a site of Cu", "r2SCAN": -0.043, "PBEsol": -0.045, "RPBE": -0.031}, {"member": "P on a site of Cu", "r2SCAN": -0.062, "PBEsol": -0.064, "RPBE": -0.049}, {"member": "S on a site of Cu", "r2SCAN": -0.071, "PBEsol": -0.072, "RPBE": -0.06}, {"member": "Cl on a site of Cu", "r2SCAN": -0.062, "PBEsol": -0.062, "RPBE": -0.053}, {"member": "Ca on a site of Cu", "r2SCAN": -0.026, "PBEsol": -0.024, "RPBE": -0.021}, {"member": "Sc on a site of Cu", "r2SCAN": -0.021, "PBEsol": -0.02, "RPBE": -0.017}, {"member": "Ti on a site of Cu", "r2SCAN": -0.011, "PBEsol": -0.01, "RPBE": -0.008}, {"member": "V on a site of Cu", "r2SCAN": 0.002, "PBEsol": 0.002, "RPBE": 0.003}, {"member": "Cr on a site of Cu", "r2SCAN": -0.005, "PBEsol": -0.002, "RPBE": -0.002}, {"member": "Mn on a site of Cu", "r2SCAN": -0.008, "PBEsol": -0.005, "RPBE": -0.005}, {"member": "Fe on a site of Cu", "note": "In r²SCAN the DFT code warned of lowered_symmetry.", "r2SCAN": 0.002, "PBEsol": 0.005, "RPBE": 0.002}, {"member": "Co on a site of Cu", "note": "In r²SCAN the DFT code warned of lowered_symmetry.", "r2SCAN": 0.004, "PBEsol": 0.012, "RPBE": 0.01}, {"member": "Ni on a site of Cu", "r2SCAN": 0.006, "PBEsol": 0.006, "RPBE": 0.006}, {"member": "Zn on a site of Cu", "r2SCAN": -0.01, "PBEsol": -0.011, "RPBE": -0.008}, {"member": "Ga on a site of Cu", "r2SCAN": -0.024, "PBEsol": -0.026, "RPBE": -0.018}, {"member": "Ge on a site of Cu", "r2SCAN": -0.044, "PBEsol": -0.047, "RPBE": -0.032}, {"member": "As on a site of Cu", "r2SCAN": -0.062, "PBEsol": -0.065, "RPBE": -0.048}, {"member": "Se on a site of Cu", "r2SCAN": -0.073, "PBEsol": -0.074, "RPBE": -0.06}, {"member": "Y on a site of Cu", "r2SCAN": -0.033, "PBEsol": -0.032, "RPBE": -0.026}, {"member": "Zr on a site of Cu", "r2SCAN": -0.023, "PBEsol": -0.022, "RPBE": -0.017}, {"member": "Nb on a site of Cu", "r2SCAN": -0.007, "PBEsol": -0.006, "RPBE": -0.004}, {"member": "Mo on a site of Cu", "r2SCAN": 0.01, "PBEsol": 0.01, "RPBE": 0.01}, {"member": "Ru on a site of Cu", "r2SCAN": 0.017, "PBEsol": 0.017, "RPBE": 0.017}, {"member": "Rh on a site of Cu", "r2SCAN": 0.01, "PBEsol": 0.011, "RPBE": 0.011}, {"member": "Pd on a site of Cu", "r2SCAN": 0.004, "PBEsol": 0.005, "RPBE": 0.004}, {"member": "Ag on a site of Cu", "r2SCAN": -0.004, "PBEsol": -0.003, "RPBE": -0.003}, {"member": "Cd on a site of Cu", "r2SCAN": -0.013, "PBEsol": -0.014, "RPBE": -0.011}, {"member": "In on a site of Cu", "r2SCAN": -0.025, "PBEsol": -0.028, "RPBE": -0.02}, {"member": "Sb on a site of Cu", "r2SCAN": -0.064, "PBEsol": -0.067, "RPBE": -0.05}, {"member": "Te on a site of Cu", "r2SCAN": -0.079, "PBEsol": -0.082, "RPBE": -0.063}, {"member": "La on a site of Cu", "r2SCAN": -0.059, "PBEsol": -0.059, "RPBE": -0.048}, {"member": "Hf on a site of Cu", "r2SCAN": -0.024, "PBEsol": -0.024, "RPBE": -0.019}, {"member": "Ta on a site of Cu", "r2SCAN": -0.012, "PBEsol": -0.012, "RPBE": -0.008}, {"member": "W on a site of Cu", "r2SCAN": 0.005, "PBEsol": 0.004, "RPBE": 0.006}, {"member": "Re on a site of Cu", "r2SCAN": 0.017, "PBEsol": 0.016, "RPBE": 0.017}, {"member": "Os on a site of Cu", "r2SCAN": 0.018, "PBEsol": 0.017, "RPBE": 0.019}, {"member": "Ir on a site of Cu", "r2SCAN": 0.011, "PBEsol": 0.011, "RPBE": 0.013}, {"member": "Pt on a site of Cu", "r2SCAN": 0.004, "PBEsol": 0.004, "RPBE": 0.005}, {"member": "Au on a site of Cu", "r2SCAN": -0.003, "PBEsol": -0.004, "RPBE": -0.003}, {"member": "Pb on a site of Cu", "r2SCAN": -0.041, "PBEsol": -0.044, "RPBE": -0.031}, {"member": "Bi on a site of Cu", "r2SCAN": -0.058, "PBEsol": -0.062, "RPBE": -0.044}], "agreement": {"margin": 0.01, "all methods": {"on_each_member's_sign": {"agree": 25, "disagree": 0, "too_close_to_tell": 21}, "on_each_pair's_order": {"agree": 746, "disagree": 0, "too_close_to_tell": 289}}, "PBEsol against r2SCAN": {"on_each_member's_sign": {"agree": 27, "disagree": 0, "too_close_to_tell": 19}, "on_each_pair's_order": {"agree": 781, "disagree": 0, "too_close_to_tell": 254}, "mean_difference": -0.000196, "mean_absolute_difference_as_percent_of_the_mean_size": 6.3, "mean_absolute_difference_in_changes_between_members_as_percent_of_their_mean_size": 7.3}, "RPBE against r2SCAN": {"on_each_member's_sign": {"agree": 25, "disagree": 0, "too_close_to_tell": 21}, "on_each_pair's_order": {"agree": 755, "disagree": 0, "too_close_to_tell": 280}, "mean_difference": 0.00502, "mean_absolute_difference_as_percent_of_the_mean_size": 20.9, "mean_absolute_difference_in_changes_between_members_as_percent_of_their_mean_size": 17.9}}}]}